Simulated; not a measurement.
{"material": "amorphous SiO₂/largely crystalline HfO₂ with an oxide layer of 50% Cs and 50% Tl", "family": "dipole layers between amorphous silica and largely crystalline hafnia", "design": {"dopant": "Tl", "codopant": "Cs", "share": 50}, "added_cations_1e14_per_cm2": {"Cs": 3.63, "Tl": 3.63}, "method": "Learned potentials made this structure. NEP89 quenched the two films, and PET-MAD relaxed them, and then, with every mass set to 25 u, melted the middle of the stack at 5000 K, held it at 3200 K for 4.5 ps, cooled it to 1400 K in 9 ps and then to 100 K, and relaxed it. r²SCAN at 500 eV (PAW, Γ point, dipole correction) then relaxed it for up to 12 steps, towards 0.12 eV/Å. Atoms tagged 0 stayed where the potentials put them, and those tagged 2 moved as one body. The undoped stacks' and crystalline oxides' values were calculated beforehand in the DFT code, with the same PAW files. A threshold shift is the vacuum step of a blank, which is the same stack with a layer of HfO₂, less this stack's.", "check_against_measurements": "This method missed its check: for six elements, differences between mean shifts were 0.32 V off, where 0.25 was allowed and predicting no change gives 0.44. That supports a large change's direction, and not its size. The other quantities are unchecked. No measured shift was compared for Cs. No measured shift was compared for Tl.", "limits": "There is no silicon channel, gate metal or fixed charge, and the layer was put at the interface by hand. The potentials have no explicit long-range electrostatics. PET-MAD's energies favour large dipoles more than r²SCAN's do, so it probably exaggerates differences between layers. The slab's free faces can set its gap. The melt's height is fixed by an assumed volume for each oxide, which the added thickness mostly repeats.", "note": "This is one small glass. Its step scatters from glass to glass by 0.6 to 1.2 V, depending on the layer, so only the mean of many is a prediction. A state's shares are as the DFT code divides it among the atoms, and another division would give other shares.", "zero_of_the_shifts": "The blank only adds HfO₂ to HfO₂, which should shift nothing, yet its vacuum step lies 0.26 ± 0.05 V from that of the stack with no layer, for an unknown cause. So the zero of these shifts is unsure by about that much, and those from the blank were mostly more negative than the measured ones.", "threshold_shift_of_all_cells_V": {"mean": -1.722, "standard_error": 0.103, "cells": 122, "mean_from_the_stack_with_no_layer": -1.457}, "r2SCAN": {"vacuum_step_hafnia_less_silica_eV": -1.579, "slab_gap_eV": 2.606, "highest_filled_state_shares": {"Si": 0.03, "O": 0.61, "Hf": 0.0, "Cs": 0.01, "Tl": 0.36}, "lowest_empty_state_shares": {"Si": 0.0, "O": 0.45, "Hf": 0.54, "Cs": 0.0, "Tl": 0.0}, "threshold_shift_V": 0.728, "largest_force_left_eV_per_angstrom": 0.066, "dopants": {"Cs": {"effective_coordination_number": 5.01, "oxygen_bond_angstrom": 3.102, "share_of_its_oxygens_on_Si": 0.71, "share_of_its_oxygens_on_Hf": 0.35}, "Tl": {"effective_coordination_number": 2.76, "oxygen_bond_angstrom": 2.506, "share_of_its_oxygens_on_Si": 0.6, "share_of_its_oxygens_on_Hf": 0.4}}, "Si_O_Si_bridges": 42, "oxygens_on_one_Si": 11, "O_O_bonds": 0}, "structure_from_the_learned_potentials": {"cell_angstrom": [10.5, 10.5, 30.0], "elements": "Si O Si O O O O O O Si O O O O Si Si O Si O Si O O O O Si O Si Si O O Si O O Si Si Si O O O Si O Si O O O Si Si Si Si O O O O O O O O O O O Si Si O O Si O O Si O O O O O O O Hf Hf O O Hf O O O Hf O O Hf O Hf O O Hf O Hf O O Hf Hf O O Hf O O Hf O O O O Hf Hf Hf O O O O O Hf O Hf O O O O O O O O Hf Hf O O O Hf Hf Hf O O O O O O Hf Hf O O O Cs Tl Tl Cs Cs O Cs Tl O Tl", "tags": "000101000011010100011110011110011111011001010010000110010001110111100011112121111121212121212111112212112121222211122122222112111221221212221222111111111111", "positions_angstrom": [[9.522, 5.212, 6.541], [1.116, 10.161, 7.751], [8.882, 2.516, 6.534], [2.628, 5.017, 13.484], [2.77, 6.05, 5.708], [0.165, 5.384, 12.297], [8.828, 3.955, 5.757], [6.67, 3.954, 9.107], [2.35, 8.626, 5.826], [1.227, 9.735, 6.162], [2.067, 5.998, 9.828], [10.005, 6.202, 18.973], [7.623, 1.512, 6.267], [3.866, 7.979, 10.307], [9.323, 7.994, 6.481], [3.067, 4.769, 9.331], [2.025, 3.406, 5.446], [4.542, 7.228, 8.992], [2.175, 1.933, 7.497], [3.174, 2.341, 10.503], [8.521, 1.031, 10.689], [0.365, 1.306, 9.521], [3.697, 2.045, 11.983], [5.944, 7.46, 8.173], [6.15, 8.318, 6.793], [5.584, 0.639, 13.259], [1.447, 8.551, 18.275], [10.237, 8.092, 9.544], [2.839, 0.914, 9.775], [8.635, 5.38, 7.908], [1.447, 2.0, 6.039], [6.773, 9.375, 10.412], [0.876, 6.752, 14.531], [5.288, 2.029, 12.539], [9.307, 5.647, 11.391], [10.116, 0.641, 10.785], [1.71, 0.561, 5.319], [4.327, 3.094, 9.577], [5.619, 3.278, 13.476], [3.375, 7.465, 6.277], [9.518, 6.581, 5.698], [0.454, 6.694, 16.106], [7.717, 8.217, 6.373], [4.497, 5.652, 9.478], [3.365, 7.484, 7.902], [2.111, 4.739, 6.422], [1.462, 5.988, 13.127], [8.258, 4.146, 8.884], [6.875, 0.624, 7.433], [3.033, 4.495, 7.718], [9.944, 7.774, 7.987], [6.144, 2.162, 11.088], [8.998, 4.41, 10.322], [5.924, 9.937, 6.885], [8.842, 2.826, 8.132], [9.553, 9.517, 10.103], [4.935, 7.755, 5.822], [0.576, 4.932, 6.921], [10.242, 9.147, 5.792], [1.271, 8.426, 9.922], [7.973, 10.198, 9.89], [5.878, 2.644, 9.58], [5.98, 1.523, 8.425], [9.617, 6.955, 10.46], [2.327, 7.394, 10.596], [8.083, 5.841, 12.387], [1.006, 5.404, 16.97], [1.67, 0.915, 8.649], [10.326, 1.927, 6.162], [8.086, 10.448, 8.278], [2.203, 3.613, 10.227], [2.023, 7.284, 12.188], [9.078, 3.228, 16.314], [4.401, 8.875, 20.298], [1.454, 4.658, 24.677], [10.233, 2.394, 20.385], [8.459, 6.103, 23.147], [2.401, 9.84, 18.458], [8.025, 8.991, 17.672], [9.962, 7.335, 20.579], [0.036, 3.663, 18.719], [1.41, 0.841, 20.988], [6.702, 2.267, 22.671], [9.297, 4.738, 17.449], [1.447, 2.214, 24.614], [6.514, 7.343, 19.653], [3.202, 3.51, 24.253], [3.351, 4.951, 19.281], [6.704, 3.517, 24.257], [3.355, 1.951, 19.332], [4.957, 9.908, 24.673], [3.526, 3.405, 20.601], [10.2, 7.51, 22.656], [3.113, 0.188, 20.157], [8.633, 1.041, 21.053], [5.0, 7.02, 17.685], [8.828, 10.023, 19.153], [7.0, 7.258, 17.296], [6.707, 10.237, 22.86], [8.459, 9.915, 24.671], [6.793, 1.89, 20.593], [3.207, 4.981, 22.861], [8.487, 8.823, 20.752], [6.416, 8.894, 20.831], [10.203, 10.236, 22.85], [5.088, 5.868, 21.008], [3.201, 2.26, 22.665], [1.178, 6.299, 21.004], [4.957, 0.851, 23.151], [10.206, 8.764, 24.239], [1.454, 0.848, 23.139], [10.195, 2.264, 22.66], [2.256, 7.255, 18.836], [1.498, 3.636, 20.678], [8.437, 6.078, 21.1], [8.455, 2.222, 24.623], [4.957, 6.099, 23.15], [9.327, 6.46, 16.261], [3.208, 8.762, 24.243], [6.717, 7.515, 22.665], [3.21, 7.508, 22.661], [3.208, 10.233, 22.853], [4.951, 4.66, 24.681], [6.663, 7.317, 15.463], [5.627, 3.488, 20.165], [1.456, 7.467, 24.609], [4.955, 0.924, 21.105], [1.31, 5.228, 19.255], [4.236, 6.965, 19.456], [8.466, 7.471, 24.622], [6.706, 4.987, 22.868], [9.898, 1.149, 18.805], [8.454, 0.855, 23.145], [1.456, 6.094, 23.143], [6.935, 5.157, 20.145], [4.949, 2.217, 24.627], [8.211, 3.416, 20.227], [4.962, 7.468, 24.62], [8.456, 4.665, 24.678], [10.205, 4.981, 22.857], [6.824, 0.048, 19.576], [6.712, 8.765, 24.249], [10.202, 3.511, 24.249], [1.457, 9.908, 24.664], [7.422, 5.326, 18.145], [0.264, 0.629, 12.182], [8.721, 2.884, 13.336], [8.372, 7.763, 13.858], [5.601, 8.934, 12.373], [2.05, 9.891, 13.869], [4.007, 4.604, 15.905], [0.953, 8.145, 16.762], [6.399, 0.465, 15.954], [0.504, 1.926, 16.741], [0.128, 8.839, 19.242], [5.28, 5.459, 12.569]]}, "structure_after_r2SCAN": {"cell_angstrom": [10.5, 10.5, 30.0], "elements": "Si O Si O O O O O O Si O O O O Si Si O Si O Si O O O O Si O Si Si O O Si O O Si Si Si O O O Si O Si O O O Si Si Si Si O O O O O O O O O O O Si Si O O Si O O Si O O O O O O O Hf Hf O O Hf O O O Hf O O Hf O Hf O O Hf O Hf O O Hf Hf O O Hf O O Hf O O O O Hf Hf Hf O O O O O Hf O Hf O O O O O O O O Hf Hf O O O Hf Hf Hf O O O O O O Hf Hf O O O Cs Tl Tl Cs Cs O Cs Tl O Tl", "tags": "000101000011010100011110011110011111011001010010000110010001110111100011112121111121212121212111112212112121222211122122222112111221221212221222111111111111", "positions_angstrom": [[9.522, 5.212, 6.541], [1.116, 10.161, 7.751], [8.882, 2.516, 6.534], [2.763, 4.946, 13.266], [2.77, 6.05, 5.708], [0.28, 5.237, 12.122], [8.828, 3.955, 5.757], [6.67, 3.954, 9.107], [2.35, 8.626, 5.826], [1.227, 9.735, 6.162], [2.066, 6.017, 9.77], [10.106, 5.883, 18.654], [7.623, 1.512, 6.267], [3.883, 7.986, 10.301], [9.323, 7.994, 6.481], [3.07, 4.775, 9.319], [2.025, 3.406, 5.446], [4.542, 7.228, 8.992], [2.175, 1.933, 7.497], [3.167, 2.363, 10.499], [8.532, 0.995, 10.7], [0.351, 1.3, 9.502], [3.684, 2.103, 11.985], [5.944, 7.46, 8.173], [6.15, 8.318, 6.793], [5.351, 0.374, 13.076], [1.578, 8.278, 17.971], [10.265, 8.089, 9.531], [2.832, 0.926, 9.786], [8.635, 5.38, 7.908], [1.447, 2.0, 6.039], [6.778, 9.343, 10.373], [0.854, 6.529, 14.326], [5.266, 1.858, 12.51], [9.392, 5.607, 11.336], [10.129, 0.595, 10.761], [1.71, 0.561, 5.319], [4.328, 3.103, 9.574], [5.744, 2.952, 13.567], [3.375, 7.465, 6.277], [9.518, 6.581, 5.698], [0.447, 6.441, 15.882], [7.717, 8.217, 6.373], [4.498, 5.653, 9.477], [3.365, 7.484, 7.902], [2.111, 4.739, 6.422], [1.546, 5.872, 12.962], [8.258, 4.146, 8.884], [6.875, 0.624, 7.433], [3.033, 4.495, 7.718], [9.944, 7.774, 7.987], [6.124, 2.104, 11.071], [9.008, 4.378, 10.304], [5.924, 9.937, 6.885], [8.842, 2.826, 8.132], [9.563, 9.497, 10.088], [4.935, 7.755, 5.822], [0.576, 4.932, 6.921], [10.242, 9.147, 5.792], [1.295, 8.452, 9.897], [7.98, 10.176, 9.883], [5.873, 2.64, 9.575], [5.98, 1.523, 8.425], [9.672, 6.93, 10.432], [2.341, 7.4, 10.549], [8.21, 5.828, 12.374], [1.038, 5.12, 16.663], [1.67, 0.915, 8.649], [10.326, 1.927, 6.162], [8.086, 10.448, 8.278], [2.197, 3.627, 10.209], [2.037, 7.249, 12.126], [9.084, 2.87, 16.067], [4.518, 8.554, 19.909], [1.596, 4.318, 24.307], [10.398, 2.057, 20.012], [8.602, 5.763, 22.777], [2.53, 9.57, 18.102], [8.205, 8.68, 17.331], [10.086, 7.024, 20.232], [0.174, 3.338, 18.378], [1.557, 0.514, 20.629], [6.845, 1.928, 22.301], [9.362, 4.383, 17.177], [1.59, 1.875, 24.244], [6.609, 7.018, 19.334], [3.345, 3.171, 23.883], [3.466, 4.647, 18.87], [6.846, 3.178, 23.887], [3.535, 1.666, 19.039], [5.1, 9.569, 24.304], [3.67, 3.179, 20.251], [10.343, 7.17, 22.286], [3.27, -0.112, 19.805], [8.781, 0.707, 20.681], [5.167, 6.694, 17.319], [8.987, 9.712, 18.806], [7.189, 6.96, 16.91], [6.85, 9.898, 22.49], [8.602, 9.575, 24.301], [6.94, 1.566, 20.21], [3.35, 4.642, 22.492], [8.591, 8.495, 20.382], [6.529, 8.621, 20.445], [10.346, 9.897, 22.48], [5.172, 5.492, 20.64], [3.344, 1.92, 22.296], [1.318, 5.984, 20.641], [5.1, 0.512, 22.781], [10.35, 8.424, 23.87], [1.597, 0.509, 22.769], [10.338, 1.924, 22.29], [2.397, 6.968, 18.474], [1.644, 3.327, 20.327], [8.564, 5.749, 20.746], [8.598, 1.882, 24.253], [5.1, 5.76, 22.78], [9.325, 6.175, 16.05], [3.351, 8.423, 23.874], [6.86, 7.176, 22.295], [3.353, 7.169, 22.291], [3.352, 9.894, 22.483], [5.094, 4.321, 24.312], [6.795, 7.104, 15.108], [5.769, 3.147, 19.812], [1.599, 7.127, 24.239], [5.15, 0.515, 20.748], [1.428, 4.923, 18.895], [4.382, 6.652, 19.062], [8.609, 7.132, 24.252], [6.849, 4.648, 22.498], [10.099, 0.81, 18.444], [8.597, 0.516, 22.775], [1.599, 5.755, 22.773], [7.053, 4.841, 19.805], [5.092, 1.878, 24.257], [8.354, 3.09, 19.844], [5.105, 7.128, 24.25], [8.599, 4.326, 24.308], [10.348, 4.642, 22.487], [6.978, -0.251, 19.166], [6.855, 8.425, 23.88], [10.345, 3.172, 23.879], [1.6, 9.569, 24.294], [7.506, 4.994, 17.826], [0.318, 0.574, 12.138], [8.805, 2.864, 13.15], [8.543, 7.783, 13.671], [5.746, 8.666, 12.349], [2.354, 9.912, 13.619], [4.074, 4.322, 15.684], [0.965, 7.884, 16.509], [6.706, 0.651, 15.664], [0.635, 1.642, 16.363], [0.294, 8.545, 18.978], [5.42, 5.213, 12.422]]}, "run_times": ["melt and quench of 2 cells with the learned potential PET-MAD, 64 runs (156 atoms): 1,880 to 4,487 s each on 4 vCPUs (AMD EPYC, Intel Xeon).", "r²SCAN relaxation, 124 runs (156 atoms): 123 to 1,184 s each on 16 vCPUs (AMD EPYC, Intel Xeon).", "HSE06 single point, 4 runs (156 atoms): 455 to 1,571 s each on 16 vCPUs (AMD EPYC, Intel Xeon)."]}